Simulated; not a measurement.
{"formula": "Ba4IrPd", "space_group": "C2/c", "property": "orbital make-up of the electronic states", "method": {"name": "r²SCAN+rVV10, with Löwdin's projections of the states", "program": "our DFT code", "known_error": "In our tests on 61 crystals, our DFT code and VASP agreed within 0.05 eV on a centre and 1 point on a share nine times in ten, but another choice of orbitals often changes a share by 10 to 60% of itself, and typically moves a centre by 0.1 eV, or by 0.3 for an early metal's d and 0.7 for a metal's p."}, "notes": ["Our DFT code projects the states on free atoms' orbitals, made orthogonal by Löwdin's method, and our own script averages over energy, so counts and shares are approximate.", "The values leave out spin–orbit coupling."], "caution": "Some of these results are doubtful; see the notes after them.", "values": {"filled_shells": null, "shares_at_the_fermi_level_percent": null}, "structure": {"cell": {"a": 9.154, "b": 17.613, "c": 7.714, "beta": 126.21}, "sites": [["Ba", "8f", 0.2372, 0.1858, 0.2482], ["Ba", "8f", 0.2406, 0.0502, 0.738], ["Ir", "4e", 0, 0.0813, 0.25], ["Pd", "4e", 0, 0.5766, 0.25]], "relaxed_in": "r²SCAN+rVV10", "starting_structure": "a calculated one from the Alexandria database"}, "ground_state": {"method": "r²SCAN+rVV10", "program": "our DFT code", "energy_above_hull_meV_per_atom": 64, "magnetic_order": "ferromagnetic", "kind_of_order_is_decided_in_this_method": false}, "notes_on_the_results": {"notes": ["A run for this analysis departs from the ground state's: a moment differs by 0.67 μB. So one of the two isn't converged, or they are in different states. For that reason its figures, which follow, don't count as the crystal's values. Filled states per atom, of the shells that this analysis covers, with their centre, and in brackets their mean energies around the 10% and the 90% mark: Ba 5p, 6.0 electrons at −13.86 eV (−14.26 to −13.45); Ir 5d, 8.9 electrons at −1.78 eV (−2.07 to −1.46); Pd 4d, 9.7 electrons at −2.68 eV (−2.84 to −2.43). Energies are from the Fermi level, and states are counted down to −12 eV, or −17 for Ba 5p. A shell may have gaps between its marks, and a little weight in a distant band can pull either one far out.", "A run for this analysis departs from the ground state's: a moment differs by 0.67 μB. So one of the two isn't converged, or they are in different states. For that reason its figures, which follow, don't count as the crystal's values. States at the Fermi level, per eV and per atom of each element: Ba 5d 0.573, Ir 5d 0.148 and Pd 4d 0.040. So the states there are 67% Ba 5d, 4% Ir 5d, 1% Pd 4d and 27% in other orbitals. The d shell of Ba is wide enough to take in part of its neighbours' states, so its share can be too high. All the states, of both spins, per eV and atom: 0.569 at the Fermi level. Below it they average 0.690 over 0.3 eV and 0.531 over 1.5 eV, and above it 0.578 and 0.864. Within 1.5 eV of the Fermi level, and averaged over about 0.1 eV, that density is highest (1.45) at the upper end of that range. It is lowest (0.050) at −1.00 eV.", "The remaining notes are on the crystal's structure and ground state.", "The magnetic order is undecided, since a rougher run with opposed spins, which are slight within the atomic spheres, ended near or below parallel spins and wasn't followed up. DFT often gives a metal weak moments that the real one lacks, so this one's may not be real."]}, "run_times": {"this_property": ["Our DFT code, r²SCAN+rVV10 single point with density of states, 4 runs (12 atoms, 10×10×10 k-mesh for the density of states, spin-polarised): from 5.7 min (6×6×6 k-mesh) to 11 min (8×8×8 k-mesh) on 16 vCPUs (AMD EPYC), summing to 32 min.", "Of these, the runs added for the analysis of the shells (methods run: r²SCAN+rVV10) used 4.1 vCPU-hours.", "Of these, the runs added for the analysis of the Fermi level (methods run: r²SCAN+rVV10) used 4.4 vCPU-hours.", "A calculation may also rest on runs that weren't added for it."]}}